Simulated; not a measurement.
{"formula": "AuAlO2", "space_group": "P6_3/mmc", "property": "band gap under pressure", "method": {"name": "r²SCAN, from cells of slightly less and more volume with the shape and atoms relaxed, at 0 K", "program": "dft", "known_error": "In our tests of r²SCAN on nine mostly stiff crystals without moments, the gap's dE/d ln V was on average 1.0 eV from the measured one and its dE/dP 7 meV per GPa, though a soft crystal's error per GPa can be many times that."}, "notes": ["The slopes leave out spin–orbit coupling, which can change them."], "caution": "The crystal's structure or ground state is in some doubt; see the notes after the results.", "values": {"gap_slope_with_pressure_meV_per_GPa": 8.4, "gap_slope_with_log_volume_eV": -1.6, "least_direct_gap_slope_with_log_volume_eV": 3.31, "hydrostatic_bulk_modulus_GPa": 191}, "structure": {"cell": {"a": 2.9, "c": 12.225}, "sites": [["Au", "2c", "1/3", "2/3", 0.25], ["Al", "2a", 0, 0, 0], ["O", "4f", "1/3", "2/3", 0.0771]], "relaxed_in": "r²SCAN", "starting_structure": "a calculated one from the Materials Project"}, "ground_state": {"method": "r²SCAN", "program": "dft", "energy_above_hull_meV_per_atom": 15, "band_gap_eV": 0.99, "band_gap_with_spin_orbit_eV": 0.93, "magnetic_order": "none"}, "notes_on_the_results": {"notes": ["With 2% less and more volume (steps of 0.02 in ln V), and the shape and atoms relaxed, the pressure changes by +3.99 and −3.65 GPa, which is a bulk modulus of 191 GPa. Each 1% of volume changes a by 0.39% and c by 0.22%.", "The r²SCAN gap changes by +31 meV when squeezed and by −33 meV when stretched, so dE/d ln V is −1.60 eV and dE/dP is 8.4 meV per GPa.", "The least direct gap changes by −66 meV when squeezed and by +67 meV when stretched, so its dE/d ln V is 3.31 eV and its dE/dP is −17.3 meV per GPa.", "The remaining notes are on the crystal's structure and ground state.", "In our tests on compounds of Rh, Ir, Pd, Pt or Au with oxygen or a halogen, so narrow a gap in r²SCAN was typically 45 to 65% narrower than HSE06's, which may itself be too wide."]}, "run_times": {"this_property": ["r²SCAN relaxation in a fixed cell, 5 runs (8 atoms, 507 k-points): from 12 s (2 steps) to 16 s (3 steps) on 4 vCPUs (AMD EPYC), summing to 67 s.", "r²SCAN single point with band energies, 3 runs (8 atoms, bands at 48 k-points): from 8 s (363 k-points) to 9 s (128 k-points) on 4 vCPUs (AMD EPYC), summing to 26 s.", "Together these used 6.2 vCPU-minutes."]}}